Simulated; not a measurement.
{"formula": "KPu3Cl8", "space_group": "Pm-3m", "property": "magnetic ordering temperature, exchange couplings and magnons", "method": {"name": "r²SCAN linear response, with a classical Monte Carlo", "program": "The DFT code and UppASD 6.0.2", "known_error": "Our tests had too few crystals with such spins to give its error, but a weak ferromagnet's temperature can be over ten times too high."}, "notes": ["These values belong to the calculated collinear order, which may well not be the real one, and another order would have others.", "The spins are turned slightly, with all the electrons free to relax, and the energy is mapped on E = −Σ J e·e over pairs of unit vectors, so a positive J favours parallel spins.", "The response is on a k-mesh of 250 points, with 132 empty bands and a smearing of 0.1 eV.", "The Curie–Weiss temperature is much rougher than an ordering temperature, and can have the wrong sign where couplings compete.", "The remaining notes are on the crystal's structure and ground state.", "A partly filled 5f shell has several states in r²SCAN, and a calculation can end in one that is up to 0.1 eV per atom above the lowest, with another gap and another ranking of the magnetic orders. In our tests, r²SCAN's volumes for metals with moments on plutonium ran from 6% too small to 10% too large. In our tests, r²SCAN put plutonium's dihalides, Pu₂Cl₅ and Pu₂Br₅ 50 to 150 meV per atom below mixtures of the metal and the trihalide. That is doubtful, since a study of the phase diagram of Pu and PuCl₃ found no lower chloride (Los Alamos report LADC-5728).", "The ground state's moments on plutonium are the spins alone, without the orbital moments that spin–orbit coupling brings. The real moments on plutonium, and their order, may be quite different, and in many such metals they vanish.", "Without a U, r²SCAN+rVV10 can turn an insulating oxide or halide with moments into a metal.", "r²SCAN+rVV10 can give a metal moments that are too large, or that the real one lacks, and can choose the wrong order."], "caution": "Some of these results are doubtful; see the notes after them.", "values": {"curie_temperature_K": null}, "structure": {"cell": {"a": 6.867}, "sites": [["K", "1a", 0, 0, 0], ["Pu", "3c", 0, 0.5, 0.5], ["Cl", "8g", 0.2567, 0.2567, 0.2567]], "relaxed_in": "r²SCAN+rVV10", "starting_structure": "a calculated one from the Alexandria database"}, "ground_state": {"method": "r²SCAN+rVV10", "program": "dft", "energy_above_hull_meV_per_atom": 0, "magnetic_order": "ferromagnetic"}, "notes_on_the_results": {"notes": ["Because of the f moments of Pu, none of the figures below is given as a value.", "An oxide or a halide without a gap is often a false metal, whose couplings can be far from the real crystal's.", "In this calculation it is a metal. Its spins are Pu 5.67 μB, with what they induce around them. Spin–orbit coupling is left out, and the functional describes the f moments of Pu badly, so what follows may be far from the truth.", "The chief couplings in meV, each with the first atom's number of such neighbours: Pu–Pu +2.93 (4 at 4.86 Å), +2.15 (4 at 4.86 Å), +0.15 (6 at 6.87 Å), +0.01 (12 at 9.71 Å).", "All of one atom's couplings add up to: Pu +21.4 meV. The model fades them out between 7 and 14 Å, and each sum is of the faded ones, though the chief couplings are given whole. Pairs that the crystal's symmetry relates have different couplings in this order, which no Heisenberg model on a rigid lattice would give. The couplings are therefore averaged for all but the magnons, and then add up to: Pu +21.4 meV.", "In the model this order is stable against every small turn, so no spiral, canting or other order lies lower.", "In a classical Monte Carlo (UppASD) it orders at 62 K, against 83 K in mean field. The Curie–Weiss temperature is +83 K.", "Magnons, by UppASD's linear spin-wave theory without anisotropy: their band is 11 meV wide, and the stiffness D of ħω = Dq² is 31 meV Å², the geometric mean of three principal values that run from 29 to 36. That is an exchange stiffness A of 0.66 pJ/m. The higher magnons would be broadened by the electrons' spin flips.", "The remaining notes are on the crystal's structure and ground state.", "The crystal's relaxation moved far from the starting structure.", "The crystal's relaxation began in space group R-3m with 12 atoms in the primitive cell, and ended within 0.03 Å of the higher symmetry of space group Pm-3m.", "The crystal's strongest bonds, judged by their lengths, formed layers before its relaxation, and now form a three-dimensional network.", "The ground state's Fermi level lies less than 0.1 eV below a gap of about 0.6 eV, with 1 hole between them for every 12 atoms. DFT can miss strong correlation in the 5f bands of plutonium, so the real states at the Fermi level may be quite different."]}, "run_times": {"this_property": ["r²SCAN single point (12 atoms, 54 k-points, spin-polarised, light settings): 47 s on 4 vCPUs (Intel Xeon).", "r²SCAN single point with exchange couplings (12 atoms, 250 k-points, spin-polarised): 19 min on 16 vCPUs (Intel Xeon).", "UppASD, classical Heisenberg Monte Carlo temperature scan with the model's ground state and spin waves (3 spins and 156 couplings per cell, supercells of some thousands of spins): 18 s on 16 vCPUs (AMD EPYC).", "Together these used 5.2 vCPU-hours."]}}